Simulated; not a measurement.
{"property": "core-level binding energies and their shifts (XPS)", "surface": "bare cubic TaN(100), distorted", "species": "CH3F (fluoromethane), after a reaction on the surface. It is split into CH3 (bonded to the surface's Ta) and F (bonded to the surface's Ta). Within the adsorbate 1 C–F bond opened.", "structure_from": "r²SCAN+rVV10 in our DFT code relaxed it, after a search with a learned potential. That search was for the whole adsorbate and met this product on the way, so other products may lie lower, and the barrier to it wasn't calculated. In that functional it lies at -3.75 eV from the clean slab and the free adsorbate.", "series": ["Core levels of the products of the adsorption of the fluoromethanes on bare cubic TaN(100), distorted, changing the number of F", "Core levels of the products of the adsorption of compounds of C on bare cubic TaN(100), distorted, changing the ligands"], "slab": "The slab was cut from the bulk crystal, with 3 atomic layers. The lowest is held at the bulk's places. The best arrangements from annealing with the learned potential PET-MAD-S were at most 0.01 eV lower in DFT. Here its cell has 48 Ta, 48 N, C, 3 H and F in all, on 1.54 nm², which makes 0.65 of the added species per nm². Real cubic TaN has vacancies. This perfect, thin slab distorts, which lifts one top N in four and lowers the energy by about 0.17 eV for each top Ta. That pattern is this cell's, not a measured one, and an adsorbate can change it. The clean face is metastable, as a rearranged form of a slab of 64 atoms lies about 0.9 eV lower in r²SCAN+rVV10.", "definition": "A binding energy is the energy that takes one electron out of that atom's core shell, with the other electrons relaxed and the nuclei held, as in the main line of an X-ray photoelectron spectrum (XPS). It counts from the Fermi level. For a shift from a gas, the clean face's work function is added. A shift is this line less the other, so that a positive one is a higher binding energy. Its initial-state part is the change in the depth of the shell's Kohn–Sham level without a hole, and its final-state part is the rest, which is negative where the hole is better screened. Satellites, multiplets and vibrations are left out.", "method": "Plane-wave PAW DFT in VASP 6.6.1, in r²SCAN, RPBE and PBEsol, all on that one structure, with a cutoff of 450 eV, real-space projectors, Gaussian smearing of 0.15 eV, a Γ-centred 3×3 mesh, and the Coulomb kernel cut off across the vacuum. The PAW files are Ta_pv, N_GW, C, H and F. Each energy is the difference of two self-consistent total energies, with and without the hole (ΔSCF). The hole is spherical and has no spin, and the rest of the core is frozen. The runs have no spin. The electron goes to the Fermi level. Our own classical correction, for a charge and its mirror image with the calculated dipole, takes out the repulsion of the hole's periodic images. Charges are Bader's, from critic2, and count the hole's own. They're only a rough guide to a shift, since a hole makes its atom's basin swell, and the border between two atoms of one element moves easily. So a species' gain of Bader electrons overstates what the hole draws from the slab, most of all where its atom is bonded to the surface. A bond here is a distance within about 0.4 Å of the sum of two covalent radii.", "scale": "The calculation gives only differences, so each functional is made to match one measured line of each element, which no shift depends on: F 1s at 694.31 eV in HF gas (as given by Beach, 1985); C 1s at 290.84 eV in CH4 gas (as given by Wang and Chong, 2025); Ta 4f7/2 at 21.6 eV from the Fermi level in tantalum (as given by the X-Ray Data Booklet); N 1s at 405.52 eV in NH3 gas (as given by Jana and Herbert, 2023).", "known_errors": "Our lab check was on faces of metals, clean and with atoms or small molecules. r²SCAN missed 19 measured shifts of the substrate's own top atoms by 0.07 eV on average, or 20% of their mean size (RPBE by 0.06 eV and PBEsol by 0.06 eV), and by 0.1 at most, and had the right sign in 15 of the 15 of 0.2 eV or more. It missed 34 binding energies by 0.20 eV on average, or 0.05% (RPBE by 0.26 eV and PBEsol by 0.27 eV), and by 0.7 at most. In a change of those from one species or surface to another it missed by 0.29 eV, or 23% of the changes' mean size. That met our own marks. It had no case like this one, with such a species on this sort of substrate, so these values' errors may be larger. The scale of Ta is set in a metallic crystal, and carries over to other materials less well. On such scales r²SCAN's binding energies of gases were off from measurements by -0.1 to +0.1 eV for Sn, -1.2 to -0.3 eV for Ti, -1.1 to -0.3 eV for Cr, +0.3 to +0.4 eV for Fe and +0.2 to +0.9 eV for Co (at most 0.3%), and no other element was tested. A distance between such a line and another element's has that error too, and shifts between like compounds should be surer. On the molecules by which we chose the PAW files, r²SCAN's shifts differed on average from those of all-electron PySCF, whose whole core relaxes, by 0.03 eV for F (3%; 8 molecules; 0.01 eV in the final-state part alone), 0.05 eV for C (1%; 10 molecules; 0.03 eV in the final-state part alone), 0.19 eV for Ta (6%; 3 molecules; 0.07 eV in the final-state part alone) and 0.04 eV for N (1%; 8 molecules; 0.02 eV in the final-state part alone). In tests on Al, Cu or Ru, a line moved by 0.02 eV on average and 0.07 at most with the holes twice as far apart, at the same coverage (6 holes, in PBEsol); by 0.01 eV on average and 0.02 at most with a finer k-mesh (6 holes, in PBEsol); by 0.04 eV on average and 0.14 at most with a cutoff of 600 eV and exact projectors (6 holes, in r²SCAN). At the top of a tall species the holes' distance moved one by 0.11 eV. No thicker slab of a metal was tested. No shift of a surface species from a free molecule was checked against measurements, and such a one also has the error of the face's vacuum level. The lines are for this coverage, and include the field of the species in the other cells. In three PBEsol tests outside metals, a quarter of the coverage moved a line by 0.14 to 0.37 eV, or 14 to 27% of the species' change to the vacuum level. A line also depends on its structure: bonds 0.02 Å shorter moved one molecule's Hf 4f by 0.22 eV.", "substrate": {"about": "Its own lines are of a hole in a supercell of 128 atoms of the bulk crystal, at the slab's calculated lattice. The scales' crystals have lattices of their own, so even a pure metal's line can differ a little from the one that sets its scale.", "doubt": "Ta's levels in the clean slab's middle lie 0.8 eV higher than the bulk's, from the Fermi level in r²SCAN. So the slab is probably too thin, or too distorted, and its lines and shifts may be off by as much.", "binding_energy_eV": {"Ta 4f7/2": {"r²SCAN": 24.02, "RPBE": 23.92, "PBEsol": 23.89}, "N 1s": {"r²SCAN": 398.42, "RPBE": 398.45, "PBEsol": 398.64}}, "clean_face's_work_function_eV": {"r²SCAN": 3.28, "RPBE": 3.18, "PBEsol": 3.49}, "work_function_with_the_species_in_r²SCAN_eV": 3.71}, "lines": [{"line": "F 1s", "atom": "F1", "which_is": "F, bonded to Ta of the surface", "atoms_like_it_with_itself": 1, "bond_lengths_ang": {"surface Ta": [1.91]}, "height_over_the_clean_face's_outermost_heavy_atom_ang": 1.4, "binding_energy_eV": {"r²SCAN": 684.32, "RPBE": 684.27, "PBEsol": 684.29}, "shifts": [{"from": "free CH3F's F bonded to C", "eV": {"r²SCAN": -5.24, "RPBE": -5.38, "PBEsol": -5.18}, "initial-state_part_in_r²SCAN_eV": -1.39, "final-state_part_in_r²SCAN_eV": -3.85}], "in_r²SCAN": {"bader_charge_without_and_with_the_hole_e": [-0.69, 0.0], "species'_gain_of_bader_electrons_with_the_hole": 0.35, "correction_for_the_hole's_images_already_included_eV": -0.01}}, {"line": "C 1s", "atom": "C2", "which_is": "C in CH3, bonded to 3 H, and to Ta of the surface", "atoms_like_it_with_itself": 1, "bond_lengths_ang": {"H": [1.09, 1.1, 1.1], "surface Ta": [2.19]}, "height_over_the_clean_face's_outermost_heavy_atom_ang": 1.7, "binding_energy_eV": {"r²SCAN": 283.15, "RPBE": 283.18, "PBEsol": 283.14}, "shifts": [{"from": "free CH3F's C bonded to 3 H and F", "eV": {"r²SCAN": -7.16, "RPBE": -7.13, "PBEsol": -6.91}, "initial-state_part_in_r²SCAN_eV": -3.63, "final-state_part_in_r²SCAN_eV": -3.53}], "in_r²SCAN": {"bader_charge_without_and_with_the_hole_e": [-0.46, -1.22], "species'_gain_of_bader_electrons_with_the_hole": 0.46, "correction_for_the_hole's_images_already_included_eV": -0.03}}, {"line": "Ta 4f7/2", "atom": "Ta3", "which_is": "surface Ta bonded to 5 N, and to F of the species", "atoms_like_it_with_itself": 1, "bond_lengths_ang": {"N": [2.14, 2.21, 2.27, 2.29, 2.29], "species F": [1.91]}, "height_over_the_clean_face's_outermost_heavy_atom_ang": -0.5, "binding_energy_eV": {"r²SCAN": 24.45, "RPBE": 24.24, "PBEsol": 24.19}, "shifts": [{"from": "the substrate's own line", "eV": {"r²SCAN": 0.42, "RPBE": 0.33, "PBEsol": 0.3}, "initial-state_part_in_r²SCAN_eV": 0.28, "final-state_part_in_r²SCAN_eV": 0.14}], "in_r²SCAN": {"bader_charge_without_and_with_the_hole_e": [2.22, 1.73], "correction_for_the_hole's_images_already_included_eV": 0.0}}, {"line": "Ta 4f7/2", "atom": "Ta4", "which_is": "surface Ta bonded to 5 N, and to C of the species", "atoms_like_it_with_itself": 1, "bond_lengths_ang": {"N": [2.19, 2.2, 2.23, 2.32, 2.39], "species C": [2.19]}, "height_over_the_clean_face's_outermost_heavy_atom_ang": -0.5, "binding_energy_eV": {"r²SCAN": 23.8, "RPBE": 23.61, "PBEsol": 23.56}, "shifts": [{"from": "the substrate's own line", "eV": {"r²SCAN": -0.22, "RPBE": -0.31, "PBEsol": -0.33}, "initial-state_part_in_r²SCAN_eV": -0.38, "final-state_part_in_r²SCAN_eV": 0.16}], "in_r²SCAN": {"bader_charge_without_and_with_the_hole_e": [1.99, 1.46], "correction_for_the_hole's_images_already_included_eV": 0.0}}], "agreement_of_the_functionals": {"shifts_whose_sign_they_agree_on": 4, "shifts_whose_sign_they_disagree_on": 0, "their_mean_span": "0.17 eV, or 5% of the shifts' mean size"}, "clean_face's_top_atoms'_binding_energies_in_r²SCAN_eV": ["Ta bonded to 5 N, 0.7 Å deep: 23.85"], "structure": {"about": "In Å, with z along the outward normal. The atoms with lines are numbered, and the rest of the species and the slab's nearest atoms follow.", "cell_ang": [[12.409, 0.0, 0.0], [0.0, 12.409, 0.0], [0.0, 0.0, 18.0]], "atoms": ["F1 0.00 0.00 0.00", "C2 3.30 -0.20 0.32", "Ta3 0.21 -0.09 -1.90", "Ta4 3.16 -0.14 -1.86", "H 3.43 -1.20 0.73", "H 2.38 0.22 0.76", "H 4.15 0.41 0.66", "N 1.62 -1.68 -1.65", "N 1.72 1.53 -1.83", "N 4.82 -1.62 -1.97", "N -1.47 -1.61 -2.00", "N 0.13 -0.25 -4.18", "N -1.42 1.52 -1.99", "N 4.79 1.51 -1.96", "N 3.19 0.11 -4.24", "Ta 1.81 -1.56 -3.98", "Ta 3.16 -3.07 -2.09", "Ta 1.52 1.49 -4.12", "Ta -1.20 1.48 -4.16", "Ta 4.64 -1.56 -4.18", "Ta 0.20 -3.20 -2.11", "Ta 0.25 3.14 -2.10", "Ta -1.61 -1.61 -4.16", "Ta 4.90 1.43 -4.18", "Ta 6.45 0.05 -2.07", "Ta -3.10 0.02 -2.09", "Ta 3.10 3.18 -2.08"]}, "run_times": ["the ground state of a slab in VASP, in PBEsol and then RPBE and then r²SCAN (101 atoms): 2,213 s on 16 vCPUs (AMD EPYC).", "a core hole of a slab in VASP, in PBEsol and then RPBE and then r²SCAN, 4 runs (101 atoms): 2,088 to 3,478 s each on 16 vCPUs (AMD EPYC, Intel Xeon)."]}